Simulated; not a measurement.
{"formula": "LaCu5Si3", "space_group": "Cmcm", "property": "relaxed structure and formation energy", "method": {"name": "r²SCAN", "program": "dft", "known_error": "On alloys and other crystals with few anions or none in our tests, it missed measured formation enthalpies by 0.05 eV per atom and volumes by 1.5% on average. Its competing phases and elements may have used any of our builds. Put on one zero, their energies agreed within 0.13 meV per atom in nine of ten, but about one magnetic run in fifty ended in another state."}, "notes": ["A learned potential took the relaxation's first steps, and DFT finished it. No distortion of lower symmetry was looked for, except any that an order of spins or orbitals brings, so the crystal may be unstable against one.", "The hull is built from a list of measured and predicted phases of these elements, in the same method. Most of those were relaxed by a learned potential and then loosely by DFT, which in a few left the potential's cell as it was.", "In our tests the cohesive energies of 22 transition metals missed by 0.4 eV per atom on average, and a compound carries its elements' errors in proportion.", "The states at the Fermi level are averaged over about 0.1 eV.", "A label such as Cu1 counts that element's sites, in the structure's order.", "The formation energy is relative to double hcp La, fcc Cu and diamond Si.", "Our list of phases has no other structure of this formula, so none was compared."], "structure": {"cell": {"a": 3.847, "b": 11.991, "c": 11.832}, "sites": [["La", "4c", 0, 0.1672, 0.25], ["Cu", "4a", 0, 0, 0], ["Cu", "8f", 0, 0.1936, 0.5619], ["Cu", "8f", 0, 0.4462, 0.1487], ["Si", "4c", 0, 0.8826, 0.25], ["Si", "8f", 0, 0.3856, 0.5424]], "relaxed_in": "r²SCAN", "before_relaxation": {"source": "a calculated one from the Alexandria database", "space_group": "Cmcm", "cell": {"a": 3.877, "b": 12.104, "c": 11.864}, "sites": [["La", "4c", 0, 0.1669, 0.25], ["Cu", "4a", 0, 0, 0], ["Cu", "8f", 0, 0.194, 0.561], ["Cu", "8f", 0, 0.4453, 0.1484], ["Si", "4c", 0, 0.8819, 0.25], ["Si", "8f", 0, 0.3853, 0.5446]]}}, "values": {"formation_energy_eV_per_atom": -0.349, "energy_above_hull_meV_per_atom": 50, "cohesive_energy_eV_per_atom": 4.51, "band_gap_eV": 0.0, "states_at_fermi_level_per_eV_per_atom": 0.37, "unenhanced_sommerfeld_coefficient_mJ_per_K2_per_mol_of_atoms": 0.88, "density_g_per_cm3": 6.58, "volume_Å3_per_atom": 15.16, "magnetic_order": "none", "dimensions_of_bonding": 3, "is_polar": false, "nearest_neighbours_Å": {"Cu–Si": 2.31, "La–Si": 3.18}, "neighbours": {"La": "7 Si (4 at 3.18, 2 at 3.22 and 1 at 3.41 Å), 14 Cu at 3.38 to 3.70 Å and 2 La at 3.85 Å", "Cu1": "4 Si at 2.42 Å, 6 Cu (2 at 2.43 and 4 at 2.69 Å) and 2 La at 3.57 Å [2 more Si at 3.28 Å]", "Cu2": "4 Si (1 at 2.31, 1 at 2.41 and 2 at 2.48 Å), 5 Cu (1 at 2.43, 2 at 2.75 and 2 at 2.77 Å) and 2 La at 3.38 Å", "Cu3": "4 Si (2 at 2.38 and 2 at 2.39 Å), 5 Cu (1 at 2.40, 2 at 2.69 and 2 at 2.75 Å) and 3 La (2 at 3.49 and 1 at 3.55 Å)", "Si1": "6 Cu (4 at 2.39 and 2 at 2.41 Å) and 3 La (2 at 3.22 and 1 at 3.41 Å) [2 more Cu at 3.28 Å]", "Si2": "7 Cu at 2.31 to 2.48 Å, 1 Si at 2.92 Å and 2 La at 3.18 Å"}, "lowest_mixture_of_other_formulas": [{"formula": "LaCu9Si4", "space_group": "I4/mcm", "share_of_atoms": 0.667, "formation_energy_eV_per_atom": -0.306, "structure_is_by_analogy": true}, {"formula": "LaCu2Si2", "space_group": "I4/mmm", "share_of_atoms": 0.318, "formation_energy_eV_per_atom": -0.615, "structure_is_from": "the Materials Project"}, {"formula": "Si", "share_of_atoms": 0.016}], "energy_above_that_mixture_meV_per_atom": 50}, "notes_on_the_results": {"notes": ["The relaxed crystal is itself among the listed phases, one from Alexandria.", "No lower state came from starting with parallel spins."]}, "run_times": {"relaxation_and_ground_state": ["The learned potential PET-MAD, first guess at the structure, which DFT may not use (18 atoms): 11 s on 4 vCPUs (AMD EPYC).", "r²SCAN single point, 2 runs (18 atoms): 12 s (108 k-points, light settings) and 46 s (40 k-points, spin-polarised) on 4 vCPUs.", "r²SCAN single point, 3 runs (18 atoms): from 7 s (108 k-points, spin-polarised, light settings) to 17 s (324 k-points) on 16 vCPUs (AMD EPYC), summing to 34 s.", "r²SCAN relaxation (18 atoms, 180 k-points, 5 steps): 11 s on 16 vCPUs (AMD EPYC).", "r²SCAN single point with band energies (18 atoms, 180 k-points, bands at 147 k-points): 23 s on 16 vCPUs (Intel Xeon).", "Together these used 23 vCPU-minutes."]}}